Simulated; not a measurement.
{"stack": "nitrided SiO₂ on 4H-SiC(11-20)", "model": "The clean cell has 251 atoms and is 10.7 × 10.1 Å in the plane. It repeats 15 Å of 4H-SiC and 12 Å of amorphous SiO₂, with no vacuum. In the plane the 4H-SiC has r²SCAN's lattice constant (a = 3.078 Å). The film is one small, fully bonded network of about 2.3 g/cm³, which stands in for the glass. Each face has seven Si–O and one C–Si bonds to the film, with six threefold N atoms in place of C. The cell is one of 48 networks that were annealed by switching bonds under a model of springs, with four H atoms on chosen sorts of site. The learned potential PET-MAD relaxed the lowest, and r²SCAN chose among eight for a low energy, a clean gap, a small field in the channel and a usual density. The cell was aged until 47 anneals and pushes with PET-MAD proposed nothing that r²SCAN put 0.01 eV lower. r²SCAN then relaxed its atoms and its period. A real interface has many local structures, and this is only one.", "method": "Plane-wave PAW DFT, with waves that fade out about a cutoff of 510 eV and end at 561, the one k-point (¼, ¼, ¼) and 0.01 eV of Gaussian smearing. The meta-GGA r²SCAN and the screened hybrid HSE06 each relaxed all the atoms, at a fixed lattice. A layer's band edges are calculated apart, in the same functional on a k-mesh, and lined up by the potential at its inner atoms. They are the bulk material's, and lack a thin layer's confinement, though a monolayer's are those of the lone sheet. A crystal's have r²SCAN's shift from spin–orbit coupling, which nothing else has, and a glass's lie in the tails of its bands. The edges of 4H-SiC are its own crystal's, unstrained, over the whole zone and with r²SCAN's shift from spin–orbit coupling. The edges of amorphous SiO₂ are the mean highest filled and lowest empty levels of 6 bulk cells of about 110 atoms, less any on an atom that lacks a bond. They lie in its bands' tails, lack spin–orbit coupling, and in HSE06 scatter by 0.03 and 0.02 eV. Learned potentials quenched those cells, which were picked from more for a low energy and a wide gap, and DFT relaxed them.", "known_errors": "Against 36 measured valence offsets at insulators, HSE06 was 0.73 eV off on average (36% of their size), mostly too low. That missed our marks, but beat predicting no change between like cases. Against 21 measured barriers for electrons, counted from either edge of the channel, HSE06 was 0.62 eV off on average (19% of their size). That missed our marks, but beat predicting no change between like cases. Laboratories differ by over 1 eV on several of these pairs, and many samples have an interlayer that these stacks lack. So small an interface with a glass has a dipole of its own: over the unstrained models of SiO₂ on Si(001), HSE06's barrier for holes runs from 3.4 to 4.1 eV, a range of 18%. G₀W₀'s edges aren't shown to be better than the hybrids'. It has no vertex terms or vibrations, its gap of Si is 1.41 eV, or 26% over the 1.12 measured at room temperature, and a start from r²SCAN made seven crystals' gaps 6 to 15% narrower.", "band_offsets": [{"at": "interface 1, 4H-SiC(11-20) under nitrided SiO₂", "from": "4H-SiC", "into": "amorphous SiO₂", "barrier for holes, eV": {"HSE06": 2.53, "HISS": 2.92, "TASK": 2.37, "r²SCAN": 2.12}, "barrier for electrons, eV": {"HSE06": 1.8, "HISS": 1.95, "TASK": 3.17, "r²SCAN": 1.64}}, {"at": "interface 2, 4H-SiC(11-20) under nitrided SiO₂", "from": "4H-SiC", "into": "amorphous SiO₂", "barrier for holes, eV": {"HSE06": 2.6, "HISS": 2.97, "TASK": 2.42, "r²SCAN": 2.16}, "barrier for electrons, eV": {"HSE06": 1.74, "HISS": 1.9, "TASK": 3.12, "r²SCAN": 1.6}}], "layers": [{"material": "4H-SiC", "heights_angstrom": [0.0, 15.2], "bulk_gap_eV": {"HSE06": 3.13, "HISS": 3.67, "TASK": 2.96, "r²SCAN": 2.6}, "the edges' shifts by G₀W₀ from HSE06, in the bulk crystal, eV": {"valence": -0.68, "conduction": -0.13}, "HSE06's slope of an electron's energy along z, eV/nm, by a fit that is drawn towards zero where the sites scatter": 0.0}, {"material": "amorphous SiO₂", "heights_angstrom": [15.2, 27.4], "bulk_gap_eV": {"HSE06": 7.47, "HISS": 8.54, "TASK": 8.5, "r²SCAN": 6.36}, "HSE06's slope of an electron's energy along z, eV/nm, by a fit that is drawn towards zero where the sites scatter": -0.05}], "this_cell's_own_gap_at_its_k_point_eV": {"HSE06": 4.05, "HISS": 4.61, "TASK": 3.9, "r²SCAN": 3.48}, "structure_in_HSE06": {"lattice_angstrom": [[10.662, 0.0, 0.0], [0.0, 10.077, 0.0], [0.208, 1.045, 27.376]], "symbols": ["Si", "N", "Si", "N", "Si", "N", "Si", "C", "Si", "N", "Si", "N", "Si", "C", "Si", "N", "Si", "C", "Si", "C", "Si", "C", "Si", "C", "Si", "C", "Si", "C", "Si", "C", "Si", "C", "Si", "C", "Si", "C", "Si", "C", "Si", "C", "Si", "C", "Si", "C", "Si", "C", "Si", "C", "Si", "C", "Si", "C", "Si", "C", "Si", "C", "Si", "C", "Si", "C", "Si", "C", "Si", "C", "Si", "C", "Si", "C", "Si", "C", "Si", "C", "Si", "C", "Si", "C", "Si", "C", "Si", "C", "Si", "C", "Si", "C", "Si", "C", "Si", "C", "Si", "C", "Si", "C", "Si", "C", "Si", "C", "Si", "C", "Si", "C", "Si", "C", "Si", "C", "Si", "C", "Si", "C", "Si", "C", "Si", "C", "Si", "C", "Si", "C", "Si", "C", "Si", "C", "Si", "C", "Si", "C", "Si", "C", "Si", "C", "Si", "C", "Si", "C", "Si", "C", "Si", "C", "Si", "C", "Si", "C", "Si", "C", "Si", "C", "Si", "N", "Si", "N", "Si", "N", "Si", "N", "Si", "C", "Si", "N", "Si", "C", "Si", "N", "H", "H", "H", "H", "Si", "Si", "Si", "Si", "Si", "Si", "Si", "Si", "Si", "Si", "Si", "Si", "Si", "Si", "Si", "Si", "Si", "Si", "Si", "Si", "Si", "Si", "Si", "Si", "Si", "Si", "Si", "O", "O", "O", "O", "O", "O", "O", "O", "O", "O", "O", "O", "O", "O", "O", "O", "O", "O", "O", "O", "O", "O", "O", "O", "O", "O", "O", "O", "O", "O", "O", "O", "O", "O", "O", "O", "O", "O", "O", "O", "O", "O", "O", "O", "O", "O", "O", "O", "O", "O", "O", "O", "O", "O", "O", "O", "O", "O", "O", "O"], "positions_angstrom": [[0.95, 2.88, 0.66], [0.87, 4.64, 0.87], [4.59, 5.28, 0.8], [4.63, 7.03, 0.93], [0.94, 7.84, 0.79], [1.01, 9.6, 0.87], [2.63, 0.17, 0.62], [2.72, 2.13, 0.58], [6.26, 2.85, 0.8], [6.21, 4.6, 0.92], [9.95, 5.39, 0.69], [10.02, 7.13, 0.92], [6.2, 7.81, 0.73], [6.3, 9.69, 0.72], [8.01, 0.4, 0.74], [7.85, 2.15, 0.93], [1.82, 5.27, 2.22], [1.88, 7.15, 2.23], [0.07, 0.24, 2.19], [0.04, 2.13, 2.15], [3.58, 2.74, 2.22], [3.58, 4.64, 2.24], [7.16, 5.28, 2.21], [7.21, 7.17, 2.17], [3.65, 7.75, 2.22], [3.62, 9.66, 2.14], [5.37, 0.26, 2.21], [5.34, 2.14, 2.26], [8.91, 2.78, 2.19], [8.93, 4.67, 2.13], [8.98, 7.8, 2.19], [8.96, 9.7, 2.17], [0.92, 2.75, 3.73], [0.93, 4.64, 3.76], [4.49, 5.27, 3.77], [4.52, 7.17, 3.78], [0.96, 7.79, 3.76], [0.94, 9.68, 3.75], [2.72, 0.22, 3.72], [2.69, 2.12, 3.74], [6.27, 2.77, 3.77], [6.28, 4.66, 3.77], [9.82, 5.28, 3.73], [9.83, 7.18, 3.76], [6.3, 7.8, 3.74], [6.29, 9.69, 3.74], [8.07, 0.25, 3.74], [8.06, 2.15, 3.76], [1.83, 5.27, 5.29], [1.84, 7.17, 5.29], [0.06, 0.24, 5.29], [0.05, 2.13, 5.28], [3.6, 2.75, 5.28], [3.6, 4.64, 5.3], [7.16, 5.28, 5.3], [7.18, 7.18, 5.28], [3.62, 7.8, 5.3], [3.61, 9.68, 5.27], [5.39, 0.24, 5.28], [5.38, 2.13, 5.29], [8.94, 2.76, 5.3], [8.94, 4.65, 5.28], [8.95, 7.8, 5.29], [8.94, 9.69, 5.28], [0.94, 2.76, 6.82], [0.94, 4.64, 6.83], [4.5, 5.28, 6.83], [4.51, 7.17, 6.83], [0.95, 7.8, 6.82], [0.95, 9.68, 6.83], [2.72, 10.32, 6.82], [2.71, 2.13, 6.82], [6.27, 2.76, 6.83], [6.27, 4.65, 6.83], [9.83, 5.28, 6.82], [9.84, 7.17, 6.82], [6.28, 7.8, 6.81], [6.28, 9.69, 6.81], [8.05, 10.32, 6.82], [8.05, 2.14, 6.83], [1.83, 5.28, 8.36], [1.84, 7.17, 8.35], [10.72, 10.32, 8.37], [10.71, 2.13, 8.36], [3.6, 2.76, 8.36], [3.61, 4.65, 8.36], [7.17, 5.28, 8.36], [7.17, 7.17, 8.34], [3.62, 7.8, 8.36], [3.61, 9.69, 8.36], [5.39, 10.32, 8.35], [5.38, 2.14, 8.35], [8.94, 2.76, 8.37], [8.94, 4.65, 8.36], [8.95, 7.8, 8.35], [8.95, 9.69, 8.36], [0.93, 2.75, 9.9], [0.94, 4.64, 9.89], [4.5, 5.28, 9.89], [4.51, 7.18, 9.9], [0.96, 7.79, 9.88], [0.95, 9.68, 9.92], [2.72, 10.31, 9.9], [2.71, 2.13, 9.91], [6.27, 2.76, 9.88], [6.27, 4.65, 9.89], [9.83, 5.27, 9.89], [9.84, 7.17, 9.88], [6.29, 7.8, 9.88], [6.28, 9.69, 9.87], [8.06, 10.32, 9.89], [8.04, 2.13, 9.9], [1.83, 5.27, 11.42], [1.85, 7.17, 11.4], [10.72, 10.31, 11.47], [10.7, 2.13, 11.43], [3.59, 2.76, 11.45], [3.62, 4.66, 11.42], [7.15, 5.28, 11.43], [7.18, 7.18, 11.4], [3.63, 7.8, 11.44], [3.61, 9.69, 11.45], [5.4, 10.32, 11.4], [5.38, 2.15, 11.41], [8.92, 2.74, 11.45], [8.92, 4.64, 11.44], [8.97, 7.8, 11.41], [8.94, 9.69, 11.43], [0.89, 2.72, 12.99], [0.93, 4.62, 12.96], [4.48, 5.29, 12.98], [4.56, 7.17, 13.0], [1.0, 7.79, 12.95], [0.95, 9.68, 13.07], [2.71, 10.34, 12.99], [2.67, 2.14, 13.03], [6.25, 2.77, 12.96], [6.27, 4.66, 13.0], [9.85, 5.28, 12.94], [9.89, 7.17, 12.94], [6.32, 7.8, 12.96], [6.3, 9.69, 12.94], [8.07, 10.3, 13.0], [8.02, 2.13, 13.03], [1.88, 5.37, 14.39], [2.02, 7.1, 14.21], [10.6, 10.33, 14.55], [10.57, 2.0, 14.3], [3.64, 2.87, 14.45], [3.49, 4.62, 14.29], [7.25, 5.38, 14.45], [7.33, 7.14, 14.25], [3.59, 7.82, 14.46], [3.65, 9.69, 14.46], [5.35, 10.46, 14.36], [5.22, 2.14, 14.24], [8.99, 2.77, 14.52], [9.0, 4.67, 14.53], [8.94, 7.82, 14.41], [9.01, 9.58, 14.33], [3.14, 10.04, 15.37], [8.42, 2.27, 15.79], [5.76, 10.03, -0.17], [0.21, 2.57, -0.58], [2.74, 8.5, 19.34], [8.32, 3.28, 23.04], [8.51, 9.29, 19.01], [9.1, 6.67, 25.13], [5.73, 5.06, 17.21], [3.34, 3.33, 17.4], [4.62, 7.6, 17.42], [7.43, 8.94, 25.21], [4.94, 7.9, 23.84], [9.98, 5.51, 15.9], [7.2, 1.22, 20.96], [4.04, 3.99, 26.64], [2.32, 3.4, 24.2], [0.18, 5.16, 23.17], [8.89, 1.34, 25.2], [1.02, 10.85, 24.08], [0.66, 6.78, 20.75], [4.55, 9.78, 21.47], [5.83, 2.57, 18.7], [0.95, 2.67, 19.01], [9.87, 5.03, 18.97], [0.53, 9.98, 17.71], [8.43, 6.87, 20.76], [6.38, 10.02, 17.16], [6.84, 5.81, 23.29], [2.34, 1.85, 21.76], [2.84, 9.18, 25.78], [10.13, 10.74, 24.45], [3.6, 3.75, 25.11], [9.55, 5.08, 17.39], [5.12, 9.12, 17.61], [8.88, 8.26, 25.06], [8.57, 2.78, 24.57], [6.34, 10.12, 15.58], [8.25, 10.6, 19.94], [5.83, 6.57, 17.75], [1.9, 9.6, 24.54], [5.31, 6.32, 23.55], [1.8, 2.19, 20.29], [1.17, 0.98, 22.48], [3.42, 7.33, 18.45], [1.89, 8.38, 26.81], [9.16, 1.33, 26.79], [4.31, 8.6, 22.54], [7.46, 6.62, 22.02], [9.54, 6.13, 26.59], [3.94, 9.3, 20.06], [7.89, 8.03, 19.8], [4.11, 5.62, 26.87], [0.92, 5.16, 15.7], [3.15, 2.53, 15.98], [8.04, 1.98, 22.11], [6.3, 2.35, 20.21], [7.56, 10.52, 25.03], [9.68, 4.12, 22.66], [6.4, 4.0, 18.23], [1.79, 7.9, 20.5], [4.17, 7.33, 15.9], [5.59, 3.47, 26.85], [7.75, 9.33, 17.6], [7.0, 4.23, 22.95], [6.91, 8.41, 26.64], [1.91, 3.58, 18.07], [6.4, 1.41, 17.76], [1.21, 4.54, 24.24], [0.44, 9.91, 16.08], [0.41, 1.45, 18.13], [6.13, 10.17, 21.44], [6.39, 8.54, 24.07], [10.06, 9.17, 18.56], [4.22, 2.51, 18.49], [3.73, 1.04, 21.82], [7.7, 6.0, 24.66], [8.62, 5.5, 19.89], [10.19, 6.37, 23.99], [2.66, 3.17, 22.64], [0.44, 6.04, 19.32], [4.0, 8.24, 25.13], [6.46, 4.95, 15.79], [10.31, 3.54, 19.42], [1.65, 2.07, 24.83], [9.65, 7.11, 15.72], [1.94, 9.42, 18.27], [9.9, 7.39, 21.23], [1.03, 5.71, 21.91], [3.39, 10.49, 26.63], [4.16, 4.68, 17.11]]}, "run_times": ["r²SCAN relaxation (251 atoms): 35 s on 16 vCPUs (AMD EPYC).", "r²SCAN single point with a search for lower states in the DFT code (251 atoms): 76 s on 16 vCPUs (AMD EPYC).", "HSE06 relaxation (251 atoms): 246 s on 16 vCPUs (AMD EPYC).", "HSE06 single point with a search for lower states in the DFT code (251 atoms): 25 s on one H200.", "HISS single point with a search for lower states in the DFT code (251 atoms): 45 s on one H200.", "TASK single point with a search for lower states in the DFT code (251 atoms): 71 s on 16 vCPUs (AMD EPYC)."]}